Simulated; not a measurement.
{"formula": "KNaNpBr6", "space_group": "P-31c", "property": "magnetic ground state among collinear orders", "method": {"name": "r²SCAN+U (U = 1 eV on Np)", "program": "dft", "known_error": "Our tests don't give its error for the magnetic order of a compound of Np or Pu, and it can choose the wrong order, or give one to a crystal that really has none."}, "notes": ["The moments are spins alone, and a site's is that within a sphere whose radius is about 0.4 of its atom's shortest bond.", "The values with spin–orbit coupling rest on a further run, with no atom moved and the spins started along c. All the others leave it out. A small change in an actinide's spin doesn't show that the coupling matters little.", "The moments on neptunium are the spins alone, without the orbital moment, which opposes the spin and is usually as large or larger. The real moments on neptunium, and their order, may be quite different, or they may vanish.", "With spin–orbit coupling a gap in r²SCAN+U is usually too narrow, so it needn't be nearer the real one than the gap without."], "caution": "Some of these results are doubtful; see the notes after them.", "structure": {"cell": {"a": 7.443, "c": 13.965}, "sites": [["K", "2b", 0, 0, 0], ["Na", "2c", "1/3", "2/3", 0.25], ["Np", "2d", "2/3", "1/3", 0.25], ["Br", "12i", 0.0192, 0.3723, 0.6351]], "relaxed_in": "r²SCAN+U (U = 1 eV on Np)", "starting_structure": "a calculated one from the Alexandria database"}, "values": {"magnetic_order": "ferromagnetic", "kind_of_order_is_decided_in_this_method": false, "net_moment_μB_per_formula_unit": 3.0, "magnetisation_T": 0.1, "site_moments_μB": {"Np": 2.99}, "with_spin_orbit": {"sizes_of_spin_moments_μB": {"Np": 2.84}, "net_spin_moment_μB_per_formula_unit": 2.88}, "without_it_on_the_same_k_points": {"sizes_of_spin_moments_μB": {"Np": 2.99}, "net_spin_moment_μB_per_formula_unit": 3.0}, "list_of_orders": [{"order": "spins opposed in 2/3 of the Np–Np pairs at 7.44 Å and half at 8.20 Å", "energy_meV_per_magnetic_atom": -0.1}, {"order": "spins opposed in 2/3 of the Np–Np pairs at 7.44 Å and 1/3 at 8.20 Å", "energy_meV_per_magnetic_atom": 0.0}, {"order": "spins opposed in 2/3 of the Np–Np pairs at 7.44 Å and 2/3 at 8.20 Å", "energy_meV_per_magnetic_atom": 0.0}, {"order": "spins opposed in none of the Np–Np pairs at 7.44 Å and all at 8.20 Å", "energy_meV_per_magnetic_atom": 0.0}, {"order": "parallel spins", "energy_meV_per_magnetic_atom": 0}]}, "ground_state": {"method": "r²SCAN+U", "program": "dft", "energy_above_hull_meV_per_atom": 2}, "notes_on_the_results": {"notes": ["By their coarse meshes of k-points, the list's energies can be several meV off.", "The magnetic order is undecided, since the lowest states are too close to rank with confidence. One of them has opposed spins and no net moment, and the values are for another. The spins lie 7.4 Å or more apart and hardly couple, so they would be paramagnetic at all but the lowest temperatures.", "This is the lowest state found from seven collinear starts. The list's distances and energies, per Np, are from rougher runs with fewer k-points, on the structure relaxed from parallel spins. The differences below zero are too small for those runs to tell, and the lowest had no final run. The gap depends on the order: in r²SCAN+U and on the same k-points, another state, with opposed spins and no net moment, has a gap that is 0.11 eV wider. The list leaves out further states, from 0.0 up.", "The electrons with a U may settle in several states, and this is the lowest that a search found in this cell."]}}